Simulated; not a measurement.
{"formula": "K2Na2Eu4Nb2O13", "space_group": "C2/c", "property": "relaxed structure and formation energy", "method": {"name": "r²SCAN", "program": "dft", "known_error": "On oxides and halides in our tests, it missed measured formation enthalpies by 0.07 eV per atom and volumes by 1% on average. Its competing phases and elements may have used any of our builds. Put on one zero, their energies agreed within 0.13 meV per atom in nine of ten, but about one magnetic run in fifty ended in another state."}, "notes": ["A learned potential took the relaxation's first steps, and DFT finished it. No distortion of lower symmetry was looked for, except any that an order of spins or orbitals brings, so the crystal may be unstable against one.", "The hull is built from a list of measured and predicted phases of these elements, in the same method. Most of those were relaxed by a learned potential and then loosely by DFT, which in a few left the potential's cell as it was.", "In our tests the cohesive energies of 22 transition metals missed by 0.4 eV per atom on average, and a compound carries its elements' errors in proportion.", "A label such as Eu1 counts that element's sites, in the structure's order.", "Our list of phases has no other structure of this formula, so none was compared.", "r²SCAN puts Eu's filled 4f levels too high, which narrows the gap of a compound of divalent Eu or closes it, and its volume can be 5% too small. It also binds trivalent Eu too weakly, by about 0.6 eV for each Eu atom beyond its usual error, in our test against measurement.", "Beside the open 4f shell of trivalent Ce, Eu or Yb, the gap in r²SCAN usually opens at the 4f levels, and was 4 to 8 times too narrow in our tests on five oxides.", "r²SCAN can choose the wrong magnetic order, or give one to a crystal that really has none."], "caution": "Some of these results are doubtful; see the notes after them.", "values": {"formation_energy_eV_per_atom": -2.842, "energy_above_hull_meV_per_atom": 0, "cohesive_energy_eV_per_atom": 5.55, "band_gap_eV": 0.42, "gap_is_direct": true, "least_direct_gap_eV": 0.42, "density_g_per_cm3": 5.47, "volume_Å3_per_atom": 14.85, "magnetic_order": "ferromagnetic", "kind_of_order_is_decided_in_this_method": false, "net_moment_μB_per_formula_unit": 24.0, "dimensions_of_bonding": 3, "is_polar": false, "nearest_neighbours_Å": {"Nb–O": 1.84, "Na–O": 2.26, "Eu–O": 2.34, "K–O": 2.8}, "neighbours": {"K": "10 O at 2.80 to 3.24 Å", "Na": "5 O (1 at 2.26, 1 at 2.28 and 3 at 2.29 Å) [NaO₅ square pyramid]", "Eu1 and Eu2": "7 O at 2.34 to 2.53 Å", "Nb": "5 O at 1.84 to 1.98 Å [NbO₅ square pyramid]", "O1 and O2": "4 Eu at 2.34 to 2.39 Å", "O3": "1 Nb at 1.95 Å, 1 Na at 2.29 Å and 2 Eu at 2.39 and 2.40 Å", "O4, O5 and O6": "1 Nb at 1.94 to 1.98 Å, 1 Na at 2.26 to 2.29 Å, 2 Eu at 2.37 to 2.53 Å and 2 K at 3.13 to 3.24 Å", "O7": "1 Nb at 1.84 Å, 1 Na at 2.28 Å and 4 K at 2.80 to 2.91 Å"}, "shortest_distances_of_other_pairs_Å": {"Eu–Nb": 3.37, "K–Na": 3.39, "Na–Eu": 3.42, "K–Nb": 3.46, "Na–Nb": 3.59, "Eu–Eu": 3.62, "K–K": 3.76}, "lowest_mixture_of_other_formulas": [{"formula": "KNaEuNbO5", "space_group": "P4/nmm", "share_of_atoms": 0.783, "formation_energy_eV_per_atom": -2.758, "structure_is_from": "the Materials Project"}, {"formula": "Eu2O3", "space_group": "Ia-3", "share_of_atoms": 0.217, "formation_energy_eV_per_atom": -3.137}], "energy_above_that_mixture_meV_per_atom": -2}, "measured": ["Measured at 294 K: a = 24.093 Å, b = 5.658 Å, c = 11.198 Å and β = 116.49° (Jagau et al., Inorganic Chemistry, 2009; COD 4303014). The relaxed volume is the same. In the measured cell, the relaxed fractional coordinates put every atom within 0.04 Å of its measured place.", "Measured: volume 14.85 Å³/atom (294 K, diffraction)."], "structure": {"cell": {"a": 24.123, "b": 5.656, "c": 11.198, "beta": 116.62}, "sites": [["K", "8f", 0.2495, 0.0493, 0.1334], ["Na", "8f", 0.1584, 0.4648, 0.5234], ["Eu", "8f", 0.0627, 0.0414, 0.9486], ["Eu", "8f", 0.0627, 0.4663, 0.6744], ["Nb", "8f", 0.1513, 0.0318, 0.2824], ["O", "4e", 0, 0.7418, 0.25], ["O", "8f", 0.001, 0.2509, 0.4786], ["O", "8f", 0.1021, 0.23, 0.342], ["O", "8f", 0.1308, 0.1915, 0.6377], ["O", "8f", 0.1319, 0.2737, 0.1415], ["O", "8f", 0.1339, 0.2276, 0.8756], ["O", "8f", 0.2358, 0.0593, 0.3765]], "relaxed_in": "r²SCAN", "before_relaxation": {"source": "a measured one from the Crystallography Open Database", "space_group": "C2/c", "cell": {"a": 24.093, "b": 5.658, "c": 11.198, "beta": 116.49}, "sites": [["K", "8f", 0.2494, 0.0531, 0.1337], ["Na", "8f", 0.1585, 0.461, 0.5226], ["Eu", "8f", 0.0627, 0.0444, 0.949], ["Eu", "8f", 0.0626, 0.4649, 0.673], ["Nb", "8f", 0.1508, 0.0341, 0.2823], ["O", "4e", 0, 0.7416, 0.25], ["O", "8f", 0.0009, 0.2523, 0.4764], ["O", "8f", 0.1006, 0.2296, 0.3405], ["O", "8f", 0.1305, 0.1891, 0.6386], ["O", "8f", 0.1325, 0.2757, 0.1416], ["O", "8f", 0.1347, 0.2242, 0.8767], ["O", "8f", 0.2348, 0.0644, 0.376]]}}, "notes_on_the_results": {"notes": ["Through its 5 O, Na shares edges with 4 Eu, and corners with 5 Nb. Through its 7 O, each Eu shares edges with 2 Na, 5 Eu and 2 Nb, and corners with 3 Eu. Through its 5 O, Nb shares edges with 4 Eu, and corners with 5 Na. That count leaves out K.", "The formation energy is relative to bcc K, bcc Na, distorted bcc Eu (antiferromagnetic in r²SCAN), bcc Nb and O₂ molecules.", "The relaxed crystal is itself among the listed phases, one from the Materials Project, and the Materials Project or the COD lists a sample in its space group.", "Its Eu has a moment of about 6 μB, which marks it as trivalent, or nearly so. The real trivalent ion has no moment in its ground state, since its orbital moment, which is left out here, cancels its spin. r²SCAN also puts its one empty majority-spin 4f level at or just above the Fermi level, which closes any real gap or makes it far too narrow.", "The magnetic order is undecided, since the lowest states are too close to rank with confidence.", "The band gap is direct, at Γ. Both edges of the gap belong to the majority spin. The conduction bands are as low at the zone-boundary point k = (1, 0, 0), to within 0.01 eV. Here k is in the reciprocal axes of the conventional cell."]}, "run_times": {"relaxation_and_ground_state": ["The learned potential PET-OMat, first guess at the structure, which DFT may not use (46 atoms): 13 s on 4 vCPUs (AMD EPYC).", "r²SCAN single point, 61 runs (spin-polarised): from 19 s (46 atoms, 24 k-points, light settings) to 1.8 min (46 atoms, 64 k-points) on 16 vCPUs (AMD EPYC), summing to 36 min.", "r²SCAN relaxation (46 atoms, 36 k-points, spin-polarised, 6 steps): 59 s on 16 vCPUs (AMD EPYC).", "r²SCAN single point with band energies, 2 runs (46 atoms, 64 k-points, spin-polarised): 62 s (bands at 13 k-points) and 1.8 min (bands at 86 k-points) on 16 vCPUs (AMD EPYC).", "Together these used 11 vCPU-hours."]}}